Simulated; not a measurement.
{"formula": "Ag4ClF3", "space_group": "Pmmn", "property": "spin–orbit splittings at the band edges", "method": {"name": "r²SCAN with spin–orbit coupling", "program": "dft", "known_error": "In our tests on 11 semiconductors with no atom heavier than tellurium, r²SCAN's split-off energies were typically 5% under the measured ones (in Carrier and Wei, arXiv:cond-mat/0403409), while its gaps are usually too narrow, and its spin splittings have had only one test against measurement (Sakano et al., arXiv:1205.3005)."}, "notes": ["The bands, and so the gap, were made self-consistent with spin–orbit coupling, with no atom moved.", "The crystal has an inversion, which with time reversal keeps every level twofold, so no band's spins are split.", "Coordinates of k are in the reciprocal axes of the conventional cell.", "The remaining notes are on the crystal's structure and ground state.", "r²SCAN puts Cu's and Ag's filled d levels too high, so such a compound's gap is typically 1 to 2 eV too narrow, and can close."], "values": {"r²SCAN_gap_without_the_coupling_eV": 0.33, "r²SCAN_gap_with_the_coupling_eV": 0.29, "valence_top_at": "near k = (0.47, 0.01, 0.5)", "conduction_bottom_at": "Γ", "valence_spin_splitting_meV": 0, "valence_spin_splitting_coefficient_α_eV_Å": 0, "conduction_spin_splitting_meV": 0, "conduction_spin_splitting_coefficient_α_eV_Å": 0}, "structure": {"origin_choice": 2, "cell": {"a": 5.092, "b": 9.93, "c": 5.118}, "sites": [["Ag", "2a", 0.25, 0.25, 0.1848], ["Ag", "2b", 0.25, 0.75, 0.2943], ["Ag", "4e", 0.25, 0.5178, 0.7367], ["Cl", "2a", 0.25, 0.25, 0.6859], ["F", "2b", 0.25, 0.75, 0.806], ["F", "4e", 0.25, -0.0002, 0.236]], "relaxed_in": "r²SCAN", "starting_structure": "a calculated one from the Alexandria database"}, "ground_state": {"method": "r²SCAN", "program": "dft", "energy_above_hull_meV_per_atom": 17, "magnetic_order": "none"}, "notes_on_the_results": {"notes": ["Without the coupling, neither edge is a threefold level that lies clear of the other bands, so no split-off energy is given."]}, "run_times": {"this_property": ["r²SCAN+SOC single point with band energies (16 atoms, 64 k-points, with a search for the band edges over many further k-points): 27 s on 16 vCPUs (Intel Xeon)."]}}